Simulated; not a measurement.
{"formula": "MgIn2O4", "space_group": "P4_122", "property": "orbital make-up of the electronic states", "method": {"name": "r²SCAN, with Löwdin's projections of the states", "program": "our DFT code", "known_error": "In our tests on 61 crystals, our DFT code and VASP agreed within 0.05 eV on a centre and 1 point on a share nine times in ten, but another choice of orbitals often changes a share by 10 to 60% of itself, and typically moves a centre by 0.1 eV, or by 0.3 for an early metal's d and 0.7 for a metal's p."}, "notes": ["Our DFT code projects the states on free atoms' orbitals, made orthogonal by Löwdin's method, and our own script averages over energy, so counts and shares are approximate.", "A shell's centre is the mean energy of the middle 80% of its filled states, over all its element's atoms, and its marks are the means around their 10% and 90% points. Its count includes its share of the bonds, so a formally empty shell has one too.", "What a shell has below the lowest energy that is counted, as in the 2s bands of N, O and F, is left out, so its count can be short.", "Energies are from the valence-band top, and states are counted down to −12 eV, or −17 for In 5s. A shell may have gaps between its marks, so its centre is a mean and needn't be a level. Weight in a distant band can pull a mark far out, and the centre too.", "The shares of the highest filled and the lowest empty state are means over any states that are degenerate with them. Those within 0.3 eV can differ, since a flatter band nearby can outweigh that state.", "The rest of the states lies in shells that aren't named, such as most elements' outer s, or in no orbital, as between the atoms. At the lowest empty state it is so large that the named shells are a poor description. Most metals' empty p shells aren't projected on, so their neighbours' counts and shares take in part of that weight.", "These states are calculated without spin–orbit coupling, which would split In 5p.", "The remaining notes are on the crystal's structure and ground state.", "The gap of an oxide of Zn, Cd, In or tetravalent Sn in r²SCAN is often half the real one."], "values": {"filled_shells": {"In 5s": {"electrons_per_atom": 0.6, "centre_eV": -4.38, "lower_mark_eV": -5.2, "upper_mark_eV": -2.8}, "In 5p": {"electrons_per_atom": 0.7, "centre_eV": -2.64, "lower_mark_eV": -4.4, "upper_mark_eV": -1.2}, "O 2p": {"electrons_per_atom": 5.1, "centre_eV": -1.72, "lower_mark_eV": -4.1, "upper_mark_eV": -0.3}}, "shares_within_0.3_eV_of_the_valence_band_top_percent": {"O 2p": 95, "the rest": 4}, "shares_within_0.3_eV_of_the_conduction_band_bottom_percent": {"In 5s": 46, "O 2p": 14, "In 5p": 2, "the rest": 38}, "shares_of_the_highest_filled_state_percent": {"O 2p": 96, "the rest": 4}, "shares_of_the_lowest_empty_state_percent": {"In 5s": 49, "O 2p": 9, "the rest": 42}}, "structure": {"cell": {"a": 6.278, "c": 8.883}, "sites": [["Mg", "4a", 0, 0.2371, 0], ["In", "4b", 0.5, 0.2374, 0], ["In", "4c", 0.2485, 0.2485, 0.375], ["O", "8d", 0.0137, 0.2434, 0.7644], ["O", "8d", 0.2447, 0.4752, 0.9946]], "relaxed_in": "r²SCAN", "starting_structure": "a calculated one from the Open Quantum Materials Database"}, "ground_state": {"method": "r²SCAN", "program": "our DFT code", "energy_above_hull_meV_per_atom": 27, "magnetic_order": "none"}, "run_times": {"this_property": ["Our DFT code, r²SCAN single point with density of states (28 atoms, 48 k-points, 567-point k-mesh for the density of states): 91 s on 16 vCPUs (AMD EPYC)."]}}